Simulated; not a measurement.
{"formula": "CaLaCrVO6", "space_group": "Pc", "property": "electric field gradients and quadrupole couplings", "method": {"name": "r²SCAN+U (U = 1 eV on Cr and 1 eV on V)", "program": "dft", "known_error": "In our tests on 74 crystals, none a known magnet or with a U, 83 quadrupole couplings lay typically 10% from the measured ones, but small ones can be far off, and in four salts with nearly degenerate d orbitals Fe's Mössbauer splittings were mostly 1.6 to 3 times too large."}, "notes": ["The gradients are for atoms at rest. Vzz is the tensor's principal value of largest size. A coupling is the size of eQVzz/h, for the isotope's tabulated quadrupole moment Q (Stone, IAEA, INDC(NDS)-0833, 2021). A site's number counts its element's sites in the structure's order.", "The gradients are those of the magnetic state, whose order, uneven filling of the orbitals or slight distortion can give a site a gradient or an asymmetry that the structure's symmetry forbids. Where it makes a site's atoms differ, the largest is given. An NQR line leaves out the hyperfine field of that order, which would split it.", "The remaining notes are on the crystal's structure and ground state.", "In our tests on oxides, the gap in r²SCAN with a U missed measured ones by 0.5 eV on average, and was about as often too wide as too narrow.", "r²SCAN+U can choose the wrong magnetic order, or give one to a crystal that really has none."], "caution": "Some of these results are doubtful; see the notes after them.", "structure": {"cell": {"a": 5.395, "b": 5.42, "c": 9.405, "beta": 124.64}, "sites": [["Ca", "2a", 0, 0.2127, 0], ["La", "2a", 0.4889, 0.2733, 0.4976], ["Cr", "2a", 0.7423, 0.2515, 0.2482], ["V", "2a", 0.2444, 0.2508, 0.7501], ["O", "2a", 0.0008, 0.4578, 0.7841], ["O", "2a", 0.0584, 0.0314, 0.2838], ["O", "2a", 0.4154, 0.4656, 0.2091], ["O", "2a", 0.4851, 0.0351, 0.72], ["O", "2a", 0.5637, 0.2613, 0.9982], ["O", "2a", 0.9312, 0.2325, 0.5005]], "relaxed_in": "r²SCAN+U (U = 1 eV on Cr and 1 eV on V)", "starting_structure": "a calculated one from the Materials Project"}, "values": {"sites": {"Ca": {"Vzz_1e21_V_per_m2": -2.14, "asymmetry": 0.33, "isotope": "43Ca", "quadrupole_coupling_size_MHz": 2.11, "highest_NQR_line_MHz": 0.447}, "La": {"Vzz_1e21_V_per_m2": -10.1, "asymmetry": 0.4, "isotope": "139La", "quadrupole_coupling_size_MHz": 50.5, "highest_NQR_line_MHz": 10.6}, "Cr": {"Vzz_1e21_V_per_m2": 2.7, "asymmetry": 0.5, "isotope": "53Cr", "quadrupole_coupling_size_MHz": 9.79, "highest_NQR_line_MHz": 5.09}, "V": {"Vzz_1e21_V_per_m2": 7.3, "asymmetry": 0.18, "Vzz_axis": "towards a neighbouring O", "isotope": "51V", "quadrupole_coupling_size_MHz": 9.17, "highest_NQR_line_MHz": 1.96}, "O1": {"Vzz_1e21_V_per_m2": 3.55, "asymmetry": 0.76, "isotope": "17O", "quadrupole_coupling_size_MHz": 2.2, "highest_NQR_line_MHz": 0.605}, "O2": {"Vzz_1e21_V_per_m2": 4.56, "asymmetry": 0.38, "isotope": "17O", "quadrupole_coupling_size_MHz": 2.82, "highest_NQR_line_MHz": 0.824}, "O3": {"Vzz_1e21_V_per_m2": 4.25, "asymmetry": 0.81, "isotope": "17O", "quadrupole_coupling_size_MHz": 2.63, "highest_NQR_line_MHz": 0.717}, "O4": {"Vzz_1e21_V_per_m2": 3.62, "asymmetry": 0.15, "isotope": "17O", "quadrupole_coupling_size_MHz": 2.24, "highest_NQR_line_MHz": 0.67}, "O5": {"Vzz_1e21_V_per_m2": 4.75, "asymmetry": 0.39, "isotope": "17O", "quadrupole_coupling_size_MHz": 2.94, "highest_NQR_line_MHz": 0.859}, "O6": {"Vzz_1e21_V_per_m2": 4.91, "asymmetry": 0.53, "isotope": "17O", "quadrupole_coupling_size_MHz": 3.04, "highest_NQR_line_MHz": 0.869}}}, "ground_state": {"method": "r²SCAN+U", "program": "dft", "energy_above_hull_meV_per_atom": 11, "magnetic_order": "antiferromagnetic"}, "notes_on_the_results": {"notes": ["By Löwdin's projections, V's d orbitals hold 3.18 electrons, and dxy + dx²−y² − (dxz + dyz)/2 − dz² is +0.61, with z along the axis of Vzz. These counts move charge from anions to cations, so they compare only between sites with like neighbours, and to about 0.03 electron. A positive imbalance makes Vzz more positive, but uneven p orbitals, which aren't counted, often outweigh it.", "Where the asymmetry is near 1, Vzz's sign and axis say little.", "The remaining notes are on the crystal's structure and ground state.", "The electrons with a U may settle in several states, and this is the lowest that a search found in this cell."]}, "run_times": {"this_property": ["r²SCAN+U single point with electric field gradients (40 atoms, 96 k-points, spin-polarised): 86 s on 16 vCPUs (AMD EPYC).", "r²SCAN+U single point (40 atoms, 96 k-points, spin-polarised): 2.3 min on 16 vCPUs (AMD EPYC).", "Together these used 59 vCPU-minutes."]}}